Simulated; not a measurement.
{"formula": "BaPd3Sn2", "space_group": "P6/mmm", "property": "Mössbauer parameters", "of": {"nucleus": "119Sn"}, "method": {"name": "r²SCAN", "program": "dft", "known_error": "In our tests its isomer shifts missed 27 measured ones by 0.12 mm/s on average, and its splittings were typically a quarter off, and too large for tin(II)."}, "notes": ["The parameters are for atoms at rest. Velocities are for the γ ray of 23.87 keV. The splitting has the sign of eQVzz, for the excited level's tabulated quadrupole moment Q of −132 mb (Stone, IAEA, INDC(NDS)-0833, 2021).", "The isomer shift is against CaSnO₃ or SnO₂, from the density at the nucleus by a straight line that is fitted to the measured shifts of 27 sites. How well it ranks similar crystals hasn't been tested.", "Spin–orbit coupling is left out, which can move the gradients at and beside Sn. In our tests it moved some heavy elements' by next to nothing, and Bi's in Bi₂Se₃ by over half."], "values": {"sites": {"Sn": {"isomer_shift_mm_per_s": 1.77, "quadrupole_splitting_mm_per_s": 1.03, "Vzz_1e21_V_per_m2": -12.4, "asymmetry": 0, "Vzz_axis": "along c"}}}, "structure": {"cell": {"a": 6.183, "c": 4.101}, "sites": [["Ba", "1a", 0, 0, 0], ["Pd", "3g", 0.5, 0, 0.5], ["Sn", "2c", "1/3", "2/3", 0]], "relaxed_in": "r²SCAN", "starting_structure": "a calculated one from the Alexandria database"}, "ground_state": {"method": "r²SCAN", "program": "dft", "energy_above_hull_meV_per_atom": 53, "magnetic_order": "none"}, "notes_on_the_results": {"notes": ["By Löwdin's projections, Sn's valence shell holds 1.36 s and 2.81 p electrons, of which the p orbital along the axis of Vzz holds 1.01 electrons, and the two across it 0.90 each on average. These counts move charge from anions to cations, so they compare only between sites with like neighbours, and to about 0.03 electron. In our tests an imbalance of under 0.2 electron followed the gradient poorly. In a few test crystals an s electron was worth about +3.6 mm/s of shift, and a p electron −0.4."]}, "run_times": {"this_property": ["r²SCAN single point with electric field gradients, 2 runs (6 atoms): 15 s (1,936 k-points) and 62 s (3,380 k-points) on 4 vCPUs.", "r²SCAN single point (6 atoms, 768 k-points): 25 s on 4 vCPUs (Intel Xeon).", "Together these used 6.8 vCPU-minutes."]}}